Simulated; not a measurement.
{"formula": "Y8GaAs3Se4", "space_group": "R-3m", "property": "Bader charges", "method": {"name": "r²SCAN, with Bader's analysis of the density", "program": "our DFT code", "known_error": "In our tests on over 100 crystals, our DFT code's and VASP's mean charges of an element differed by 0.01 e in the median, and by about 0.3 e at most, in perchlorates, where our DFT code's match a calculation with all the electrons."}, "notes": ["Sites are numbered by element in the order of the structure's list, and are given only where an element's atoms differ by 0.05 e or more.", "A Bader charge is not an oxidation state: in a salt it's usually smaller, and in an alloy it also counts how the atoms share the space.", "Our own script averages the atoms' charges, and gives any maximum of the density on a bond between two like atoms of a non-metal or metalloid to those atoms.", "Electrons between the atoms, as in an electride, count as an atom's unless the density has a maximum there."], "structure": {"cell": {"a": 8.221, "c": 20.206}, "sites": [["Y", "6c", 0, 0, 0.2545], ["Y", "18h", 0.1644, 0.8356, 0.079], ["Ga", "3a", 0, 0, 0], ["As", "9e", 0.5, 0, 0], ["Se", "3b", 0, 0, 0.5], ["Se", "9d", 0.5, 0, 0.5]], "relaxed_in": "r²SCAN", "starting_structure": "a calculated one from the Alexandria database"}, "values": {"mean_charges_e": {"Y": 1.76, "Ga": -2.15, "As": -1.94, "Se": -1.52}, "charges_of_unlike_sites_e": {"Y1": 1.8, "Y2": 1.74}, "mean_basin_volumes_Å3": {"Y": 16.1, "Ga": 33.6, "As": 33.4, "Se": 33.0}}, "ground_state": {"method": "r²SCAN", "program": "our DFT code", "energy_above_hull_meV_per_atom": 8, "magnetic_order": "none"}, "run_times": {"this_property": ["Our DFT code, r²SCAN single point with Bader charges (16 atoms, 8×8×8 k-mesh): 28 s on 16 vCPUs (AMD EPYC)."]}}